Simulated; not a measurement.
{"formula": "Y2Nb3Ge4", "space_group": "Pnma", "property": "relaxed structure and formation energy", "method": {"name": "r²SCAN", "program": "dft", "known_error": "On alloys and other crystals with few anions or none in our tests, it missed measured formation enthalpies by 0.05 eV per atom and volumes by 1.5% on average. Its competing phases and elements may have used any of our builds. Put on one zero, their energies agreed within 0.13 meV per atom in nine of ten, but about one magnetic run in fifty ended in another state."}, "notes": ["A learned potential took the relaxation's first steps, and DFT finished it. No distortion of lower symmetry was looked for, except any that an order of spins or orbitals brings, so the crystal may be unstable against one.", "The hull is built from a list of measured and predicted phases of these elements, in the same method. Most of those were relaxed by a learned potential and then loosely by DFT, which in a few left the potential's cell as it was.", "In our tests the cohesive energies of 22 transition metals missed by 0.4 eV per atom on average, and a compound carries its elements' errors in proportion.", "The states at the Fermi level are averaged over about 0.1 eV.", "A label such as Nb1 counts that element's sites, in the structure's order.", "The formation energy is relative to hcp Y (ferromagnetic in r²SCAN, unlike the real metal; the moments lower that metal by about 40 meV per Y atom), bcc Nb and diamond Ge.", "Our list of phases has no other structure of this formula, so none was compared."], "structure": {"cell": {"a": 6.994, "b": 13.542, "c": 7.183}, "sites": [["Y", "8d", 0.0027, 0.0956, 0.174], ["Nb", "4c", 0.1647, 0.25, 0.5138], ["Nb", "8d", 0.1594, 0.627, 0.3277], ["Ge", "4c", 0.0404, 0.25, 0.8783], ["Ge", "4c", 0.3051, 0.25, 0.135], ["Ge", "8d", 0.1735, 0.0416, 0.5389]], "relaxed_in": "r²SCAN", "before_relaxation": {"source": "a calculated one from the Materials Project", "space_group": "Pnma", "cell": {"a": 7.003, "b": 13.566, "c": 7.192}, "sites": [["Y", "8d", 0.0027, 0.0955, 0.1741], ["Nb", "4c", 0.1645, 0.25, 0.5134], ["Nb", "8d", 0.1597, 0.6268, 0.3279], ["Ge", "4c", 0.0401, 0.25, 0.8788], ["Ge", "4c", 0.3046, 0.25, 0.1357], ["Ge", "8d", 0.1737, 0.0415, 0.5389]]}}, "values": {"formation_energy_eV_per_atom": -0.819, "energy_above_hull_meV_per_atom": 0, "cohesive_energy_eV_per_atom": 5.6, "band_gap_eV": 0.0, "states_at_fermi_level_per_eV_per_atom": 0.33, "unenhanced_sommerfeld_coefficient_mJ_per_K2_per_mol_of_atoms": 0.78, "density_g_per_cm3": 7.29, "volume_Å3_per_atom": 18.9, "magnetic_order": "none", "dimensions_of_bonding": 3, "is_polar": false, "nearest_neighbours_Å": {"Ge–Ge": 2.61, "Nb–Ge": 2.63, "Y–Ge": 2.86}, "neighbours": {"Y": "7 Ge at 2.86 to 3.09 Å, 4 Nb at 3.39 to 3.46 Å and 3 Y (1 at 3.60 and 2 at 3.66 Å)", "Nb1": "6 Ge at 2.73 to 2.89 Å, 4 Nb (2 at 3.03 and 2 at 3.06 Å) and 4 Y (2 at 3.41 and 2 at 3.43 Å)", "Nb2": "6 Ge at 2.63 to 2.78 Å, 3 Nb (1 at 3.03, 1 at 3.06 and 1 at 3.33 Å) and 2 Y at 3.39 and 3.46 Å", "Ge1": "1 Ge at 2.61 Å, 6 Nb at 2.63 to 2.76 Å and 2 Y at 2.99 Å", "Ge2": "1 Ge at 2.61 Å, 4 Nb (1 at 2.73, 2 at 2.78 and 1 at 2.89 Å) and 4 Y (2 at 2.86 and 2 at 2.99 Å)", "Ge3": "4 Nb at 2.65 to 2.83 Å, 1 Ge at 2.73 Å and 4 Y at 2.86 to 3.09 Å"}, "lowest_mixture_of_other_formulas": [{"formula": "Nb5Ge3", "space_group": "I4/mcm", "share_of_atoms": 0.533, "formation_energy_eV_per_atom": -0.555, "structure_is_from": "Alexandria"}, {"formula": "YGe", "space_group": "Cmcm", "share_of_atoms": 0.356, "formation_energy_eV_per_atom": -0.977, "structure_is_from": "the Materials Project"}, {"formula": "Y2Ge3", "space_group": "Fmmm", "share_of_atoms": 0.111, "formation_energy_eV_per_atom": -0.826, "structure_is_from": "our own calculations"}], "energy_above_that_mixture_meV_per_atom": -83}, "notes_on_the_results": {"notes": ["The relaxed crystal is itself among the listed phases, one from the Materials Project, and the Materials Project or the COD lists a sample in its space group.", "No lower state came from starting with parallel spins."]}, "run_times": {"relaxation_and_ground_state": ["The learned potential PET-MAD, first guess at the structure, which DFT may not use (36 atoms): 15 s on 4 vCPUs (Intel Xeon).", "r²SCAN single point, 5 runs (36 atoms): from 10 s (48 k-points, light settings) to 30 s (144 k-points) on 16 vCPUs (AMD EPYC), summing to 1.8 min.", "r²SCAN relaxation (36 atoms, 64 k-points, 6 steps): 36 s on 16 vCPUs (AMD EPYC).", "r²SCAN single point with band energies (36 atoms, 64 k-points, bands at 85 k-points): 47 s on 16 vCPUs (AMD EPYC).", "Together these used 52 vCPU-minutes."]}}